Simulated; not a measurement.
{"formula": "Pb2ZrTiO6", "space_group": "Cc", "property": "Bader charges", "method": {"name": "r²SCAN, with Bader's analysis of the density", "program": "our DFT code", "known_error": "In our tests on over 100 crystals, our DFT code's and VASP's mean charges of an element differed by 0.01 e in the median, and by about 0.3 e at most, in perchlorates, where our DFT code's match a calculation with all the electrons."}, "notes": ["Sites are numbered by element in the order of the structure's list, and are given only where an element's atoms differ by 0.05 e or more.", "A Bader charge is not an oxidation state: in a salt it's usually smaller, and in an alloy it also counts how the atoms share the space.", "Our own script averages the atoms' charges, and gives any maximum of the density on a bond between two like atoms of a non-metal or metalloid to those atoms.", "The values leave out spin–orbit coupling.", "The remaining notes are on the crystal's structure and ground state.", "In a wide-gap oxide of Ti, V, Nb, Ta, Mo or W, the gap in r²SCAN is typically 0 to 15% below the measured edge of absorption, by our tests.", "With spin–orbit coupling a gap in r²SCAN is usually too narrow, so it needn't be nearer the real one than the gap without."], "caution": "The crystal's structure or ground state is in some doubt; see the notes after the results.", "values": {"mean_charges_e": {"Pb": 1.4, "Zr": 2.65, "Ti": 2.31, "O": -1.29}, "charges_of_unlike_sites_e": {"O1": -1.32, "O2": -1.29, "O3": -1.32, "O4": -1.27, "O5": -1.22, "O6": -1.35, "O7": -1.26, "O8": -1.34, "O9": -1.24, "O10": -1.34, "O11": -1.32, "O12": -1.26}, "mean_basin_volumes_Å3": {"Pb": 20.4, "Zr": 10.0, "Ti": 7.2, "O": 13.1}}, "structure": {"cell": {"a": 11.705, "b": 11.533, "c": 8.105, "beta": 90.77}, "sites": [["Pb", "4a", -0.0133, 0.0025, -0.0033], ["Pb", "4a", 0, 0.4952, 1], ["Pb", "4a", 0.2409, 0.2572, 0.0017], ["Pb", "4a", 0.2436, 0.2557, 0.4918], ["Zr", "4a", 0.0159, 0.2474, 0.7294], ["Zr", "4a", 0.2653, 0.0022, 0.2283], ["Ti", "4a", 0.0086, 0.246, 0.2319], ["Ti", "4a", 0.2611, 0.4982, 0.2378], ["O", "4a", 0.0338, 0.2599, 0.9815], ["O", "4a", 0.0393, 0.2432, 0.4643], ["O", "4a", 0.1518, 0.1338, 0.2075], ["O", "4a", 0.1592, 0.3785, 0.7105], ["O", "4a", 0.1631, 0.3767, 0.2227], ["O", "4a", 0.1607, 0.1377, 0.7253], ["O", "4a", 0.2842, 0.4972, 0.9678], ["O", "4a", 0.2923, 0.0151, 0.4749], ["O", "4a", 0.4057, 0.3729, 0.7128], ["O", "4a", 0.4068, 0.1192, 0.2029], ["O", "4a", 0.4039, 0.3874, 0.2187], ["O", "4a", 0.4163, 0.1241, 0.729]], "relaxed_in": "r²SCAN", "starting_structure": "a calculated one from the Open Quantum Materials Database"}, "ground_state": {"method": "r²SCAN", "program": "our DFT code", "energy_above_hull_meV_per_atom": 31, "magnetic_order": "none"}, "notes_on_the_results": {"notes": ["The remaining notes are on the crystal's structure and ground state.", "Another structure of this formula, one from the Materials Project in space group P4mm, lies 10 meV per atom below the crystal.", "The ground state's band edges weren't searched for again with spin–orbit coupling, so its gap with that may be too wide."]}, "run_times": {"this_property": ["Our DFT code, r²SCAN single point with Bader charges (40 atoms, 80 k-points): 43 s on 16 vCPUs (AMD EPYC)."]}}